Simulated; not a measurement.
{"formula": "Cu2Al2Se3S", "space_group": "C2", "property": "point defect", "of": {"defect": "V on Cu's site"}, "method": {"name": "r²SCAN supercell at one k-point, searched from several starting structures in PBEsol, corrected for its size, and set against HSE06's band edges", "program": "VASP 6.6.1, with our DFT code for the band edges and the permittivity, and pydefect 0.10.1 for the correction", "known_error": "Twenty-nine levels of Ti to Cu, nearly all in tetrahedral semiconductors, were 0.2 eV from measured ones on average, but both in gaps of over 3.5 eV were 0.8 too high; formation energies were 0.5 eV off for Schottky and Frenkel pairs, nearly all in halides, and a like calculation of neutral oxygen vacancies was 0.8 eV off."}, "notes": ["Charges from +4 to −4 were calculated, in a supercell of 48 atoms whose images lie 10.3 Å apart. There, at one mean-value k-point, away from Γ, VASP relaxed 47 defect structures with PBEsol, and then, with r²SCAN, the best at each charge that the defect held. A relaxation stops, often at its first step in the second functional, once it is predicted to gain under 4 meV more in the first or 8 meV in the second, and that gain is counted. One that runs out of steps may have up to 50 meV left. The size correction (after Kumagai and Oba) uses a static permittivity of 8.5 to 8.9 by axis.", "The remaining notes are on the crystal's structure and ground state.", "r²SCAN puts Cu's and Ag's filled d levels too high, so such a compound's gap is typically 0.6 to 1.1 eV too narrow, and can close."], "caution": "Some of these results are doubtful; see the notes after them.", "structure": {"cell": {"a": 12.183, "b": 5.52, "c": 5.516, "beta": 116.53}, "sites": [["Cu", "4c", 0.1179, 0, 0.8519], ["Al", "4c", 0.1227, 0.4793, 0.3787], ["Se", "2a", 0, 0.7332, 0], ["Se", "4c", 0.2502, 0.7341, 0.7502], ["S", "2b", 0, 0.2471, 0.5]], "relaxed_in": "r²SCAN", "starting_structure": "a calculated one from the Open Quantum Materials Database"}, "values": {"host_band_gap_eV": 2.46, "stable_charges": [2, 1, 0], "transition_levels": [{"charges": "+2/+1", "above_valence_band_eV": 0.29, "below_conduction_band_eV": 2.17}, {"charges": "+1/0", "above_valence_band_eV": 1.76, "below_conduction_band_eV": 0.7}], "formation_energy_with_fermi_level_at_valence_band_top_eV": {"+2": 0.07, "+1": 0.36, "0": 2.12, "-1": 4.58, "-2": 7.55, "-3": 10.21}, "formation_energy_with_fermi_level_in_mid_gap_eV": 1.59, "growth_for_these_energies": {"favours_the_defect": "most", "chemical_potentials_from_elements_at_0_K_eV": {"V": -1.21, "Cu": 0.0}, "in_equilibrium_with": ["elemental Cu", "solid CuAlS₂ from the Materials Project", "solid VS from the Materials Project", "solid CuAl₅Se₈ (structure by analogy)"]}, "unpaired_electrons": {"+2": 2, "+1": 3, "0": 4}, "capture_of_a_carrier": {"charge_before": 0, "captures": "hole", "zero_phonon_line_eV": 1.76, "relaxation_energy_eV": 0.47, "mean_phonon_energy_meV": 28, "huang_rhys_factor": 17.1, "classical_barrier_to_nonradiative_capture_eV": 0.89, "emission_peak_if_radiative_eV": 1.29, "emission_width_at_300_K_eV": 0.38}}, "ground_state": {"method": "r²SCAN", "program": "our DFT code", "energy_above_hull_meV_per_atom": 4, "magnetic_order": "none"}, "notes_on_the_results": {"notes": ["Aligned by the mean electrostatic potential, HSE06's valence-band top lies 0.73 eV below r²SCAN's, and its conduction-band bottom 0.06 eV above r²SCAN's, whose gap is 1.68 eV with the supercell's settings. Unless it is said below, a deep level stays put while those edges move, so its depth changes by that edge's shift.", "No negative state was found to be stable in the gap (though −1 misses by under 0.01 eV).", "At a charge of +2, with two unpaired electrons and 84% of the atoms' spin on one V, it has 1 S at 2.35 Å and 3 Se at 2.46 Å, where Cu had 1 S at 2.28 Å and 3 Se at 2.43 Å. At a charge of +1, with three unpaired electrons and 94% of the atoms' spin on one V, it has 1 S at 2.40 Å and 3 Se at 2.52 to 2.57 Å, where Cu had 1 S at 2.28 Å and 3 Se at 2.43 Å. At a charge of 0, with four unpaired electrons and 92% of the atoms' spin on one V, it has 1 S at 2.37 Å and 3 Se at 2.56 to 2.70 Å, where Cu had 1 S at 2.28 Å and 3 Se at 2.43 Å, and lies 0.4 Å off the site.", "These energies put the crystal 4 meV per atom above its competing phases of other formulas, which is within the functional's error, so it is taken as level with them, which narrows the chemical potentials' range or fixes them.", "At a charge of 0 the defect can capture a hole from the valence-band top, which frees 1.76 eV. The atoms then move, by 3.5 amu^½ Å in mass-weighted distance, and give 0.47 eV to phonons, so the emission peaks at 1.29 eV. Of that relaxation, 0.06 eV is the correction for the cell's size, mostly for the ions' polarisation beyond it. The motion and its forces are only those within the cell. By the forces that set off that motion, the phonons' mean energy is 28 meV, and so the Huang–Rhys factor is 17. That makes the band 0.27 eV wide at half its height in the cold, and 0.38 eV at 300 K. The two states' parabolas cross 0.89 eV up, which is the classical barrier to capture without light. Any error in HSE06's gap passes into these energies. Stiff modes rule the phonons' mean energy, so the Huang–Rhys factor is a lower bound. This isn't the light of a transition within V's own d or f shells, which wasn't calculated. In our tests in GaN, this method's emission peaks were 0.15 to 0.9 eV too low.", "At a charge of −4 at least one starting structure didn't settle, or rearranged the whole cell, and is left out. Where V has a partly filled d or f shell, its levels are less sure, since r²SCAN misplaces such a shell. That near the valence-band top, and at so high a charge, (+2/+1) may not lie in the gap at all, given the error of the correction for the cell's size.", "These numbers aren't settled, and are only for information. With the Fermi level at the valence-band top, the formation energy came out at 3.36 eV at a charge of +4.", "With the Fermi level at the valence-band top, the formation energy is 14.69 eV at a charge of −4. By these runs that charge is never stable, and in a larger cell the defect may not keep it.", "The level (+2/+1) lies inside r²SCAN's own valence band, and would leave the gap if it moved with that edge to HSE06's. Only the nearest neighbours are listed, so longer bonds may be left out. HSE06 often makes so wide a gap too narrow, by a few tenths of an eV or, in the widest, by over 2 eV, so levels may lie further from one edge or both than is given, and one just inside the true gap may be missed. The edges' error also passes into the formation energies of charged states, and of those with a shallow or localised carrier."]}, "run_times": {"this_property": ["Our DFT code, r²SCAN single point (8 atoms, 60 k-points): 9 s on 4 vCPUs (Intel Xeon).", "Our DFT code, HSE06 single point with band energies (8 atoms, 60 k-points, bands at 2 k-points): 64 s on 16 vCPUs (AMD EPYC).", "Our DFT code, r²SCAN single point with band energies (8 atoms, 135 k-points, bands at 4 k-points): 18 s on 4 vCPUs (Intel Xeon 6975P-C).", "Our DFT code, r²SCAN DFPT Γ-point phonons, permittivity and Born charges with their ground state (8 atoms, 96 k-points, further k-points of its own for the field's response): 1.9 min on 4 vCPUs (AMD EPYC 9R45).", "pydefect, finite-size charge corrections, 51 runs: 2 to 3 s each on 4 vCPUs, summing to 1.9 min.", "Its runs, timed or not, include those on the perfect crystal, and any on an element, but not those behind its hull of competing phases."]}}